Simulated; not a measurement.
{"material": "amorphous Si₆₃Ca₁₄Zn₁₂B₁₁ oxide", "nominal_atomic_percent": {"B": 4.1, "Ca": 5.21, "O": 62.76, "Si": 23.46, "Zn": 4.47}, "how_its_cells_were_made": "The learned potential PET-MAD-S 1.6 cooled 6 melts of about 99 atoms (starting temperature 4000 to 4500 K) at 110 to 120 K/ps, with its pressure corrected to DFT's, to 45% of their starting temperature, and then to 300 K in a few ps. VASP, in r²SCAN+rVV10 without spin, then relaxed each glass's atoms and volume at 0 K. Springs kept the hot anions from pairing. So fast a quench leaves more disorder than a real glass has, and the composition may really crystallise or unmix.", "cell": "Number 4 of 6. One cell's values scatter about the glass's.", "atoms_in_the_cell": {"B": 4, "Ca": 5, "O": 62, "Si": 23, "Zn": 5}, "structure": {"method": "A learned potential's quench, last relaxed in r²SCAN+rVV10 by our DFT code.", "cubic_cell_side_angstrom": 11.144, "positions_angstrom": {"B": [[3.55, 4.97, 4.31], [4.73, 0.67, 9.89], [3.33, 10.44, 7.17], [10.47, 10.12, 1.25]], "Ca": [[5.19, 8.94, 1.11], [6.52, 6.77, 9.32], [3.85, 2.13, 6.64], [3.67, 10.0, 4.06], [3.24, 7.18, 7.16]], "O": [[9.88, 10.72, 4.8], [0.17, 3.87, 6.0], [5.51, 8.94, 3.41], [1.16, 6.37, 5.57], [6.9, 8.95, 8.54], [1.67, 8.81, 6.2], [4.35, 9.36, 7.48], [8.34, 1.05, 6.4], [10.72, 6.35, 9.94], [8.61, 10.21, 9.86], [4.49, 1.45, 8.83], [8.33, 5.16, 9.49], [6.42, 7.54, 5.42], [7.03, 6.82, 2.97], [6.19, 0.02, 7.34], [6.28, 3.8, 1.85], [8.86, 9.74, 7.02], [4.6, 7.42, 10.4], [6.88, 2.81, 4.15], [4.54, 3.99, 3.93], [5.18, 10.51, 9.77], [8.18, 8.94, 3.93], [2.92, 5.66, 3.18], [0.1, 9.69, 0.19], [8.77, 7.52, 8.68], [1.17, 4.87, 8.68], [0.79, 6.75, 1.99], [9.62, 11.09, 0.74], [6.6, 4.97, 5.63], [10.49, 9.45, 8.9], [7.53, 1.72, 8.92], [10.08, 2.88, 8.1], [2.07, 8.15, 3.77], [3.82, 10.64, 1.91], [10.41, 9.6, 2.49], [10.64, 8.2, 4.63], [11.09, 5.02, 3.7], [8.72, 3.64, 5.97], [3.55, 11.14, 6.02], [11.01, 4.35, 1.19], [6.33, 2.58, 6.69], [1.42, 2.25, 8.08], [6.99, 5.96, 0.56], [10.81, 0.54, 7.03], [9.35, 6.28, 1.91], [9.92, 5.49, 7.47], [10.84, 0.83, 9.65], [4.94, 1.73, 2.66], [4.37, 5.25, 0.74], [3.52, 3.88, 8.03], [4.59, 1.26, 0.01], [2.16, 6.01, 10.78], [6.02, 4.04, 10.32], [2.49, 3.21, 10.31], [5.34, 6.41, 7.5], [4.17, 6.0, 5.23], [2.45, 4.22, 4.96], [3.24, 7.55, 1.44], [2.39, 10.64, 8.09], [7.72, 8.35, 0.9], [1.68, 7.51, 8.69], [6.31, 10.97, 1.32]], "Si": [[4.91, 0.59, 1.49], [9.99, 3.98, 6.89], [5.64, 6.2, 5.95], [8.69, 9.16, 8.54], [7.88, 6.9, 1.59], [9.49, 6.09, 8.91], [9.73, 9.36, 3.94], [7.17, 3.49, 5.58], [5.66, 9.95, 8.27], [5.62, 3.11, 3.15], [2.25, 6.99, 2.62], [0.95, 4.85, 4.98], [11.09, 1.58, 8.24], [7.11, 1.32, 7.44], [10.27, 10.52, 10.21], [5.92, 4.75, 0.62], [2.13, 3.57, 8.74], [9.48, 11.07, 6.32], [10.8, 5.59, 2.19], [3.61, 6.58, 0.16], [1.02, 7.92, 5.07], [1.14, 6.28, 9.51], [6.76, 8.11, 3.95]], "Zn": [[1.06, 9.3, 8.07], [7.84, 10.3, 0.57], [4.47, 3.16, 9.72], [7.76, 3.42, 9.47], [1.38, 3.95, 0.38]]}}, "density": {"method": "The volume that VASP's r²SCAN+rVV10 gave after the learned potential's quench.", "known_error": "It was 4% from the measured density (root mean square) in 45 oxide glasses and dense films.", "g_per_cm3": 2.65}, "thermal_conductivity": {"method": "Calculated by the harmonic theory of Allen and Feldman, in r²SCAN+rVV10 without spin, by our plane-wave PAW DFT code. That relaxed the cell's atoms again at its volume, to 0.003 eV/Å, and found its force constants by perturbation theory, at 500 eV and Γ. They were interpolated to 4×4×4 wavevectors, with the long-ranged forces of the Born charges. A mode's diffusivity sums its couplings to the others by the heat flux, and we gave that sum's delta function a Gaussian's standard deviation of 1.5 meV, which is four spacings of the lower half of the modes. The modes have Bose–Einstein statistics, and the structure is frozen at every temperature. Anharmonicity, the long free paths of sound waves, any electrons' heat and a film's interfaces are left out.", "known_error": "It usually reads low, and it failed its check on films. For about 55 bulk oxide glasses at room temperature, it gave a median 0.8 of the measured value, and 0.65 to 1.1 for eight in ten. About a quarter of those were measured as diffusivities, which we multiplied by our own heat capacities. For 19 oxide and nitride films the median was 0.8 too, but that range was 0.5 to 1.6, and it predicted the changes between one laboratory's films no better than assuming none. In–Zn and In–Ga–Zn oxides read 0.45 to 0.75, and no oxide of Hf or Zr could be checked. Other temperatures are nearly unchecked, and the cold values can be much lower still, as Si₃N₄'s was at 100 K.", "at_300_k_w_per_m_k": 0.778, "along_x_y_and_z_at_300_k_w_per_m_k": [0.868, 0.719, 0.746], "by_temperature_w_per_m_k": {"100 K": 0.41, "150 K": 0.556, "200 K": 0.655, "250 K": 0.725, "300 K": 0.778, "400 K": 0.849, "500 K": 0.893, "600 K": 0.922}}, "dielectric_response": {"method": "Perturbation theory in r²SCAN+rVV10 by our DFT code, on a shifted 2×2×2 mesh, with the ions' part from the harmonic modes at Γ. One soft mode can dominate that part in a cell.", "known_error": "These weren't themselves checked against measurements. In 356 oxide cells both constants were a median 2% above those of a method in VASP, whose static constant erred by about 25% against measured oxides. That one was 1.6 to 1.8 times too high for five of nine films with much La or Zr, and only 0.4 to 0.6 of the four highest measured constants, those of Nb₂O₅, SrTa₂O₆, LaLuO₃ and a bismuth borate.", "electronic_dielectric_constant": 2.4, "static_dielectric_constant": 5.7, "mean_born_charges_e": {"B": 2.17, "Ca": 2.33, "O": -1.67, "Si": 3.2, "Zn": 1.89}}, "run_times": ["r²SCAN+rVV10 relaxation, perturbation theory with a field and Allen–Feldman sums in our DFT code (99 atoms): 522 s on 16 vCPUs (AMD EPYC)."]}